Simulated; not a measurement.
{"formula": "RbNaTlBi", "space_group": "R3m", "property": "relaxed structure and formation energy", "method": {"name": "r²SCAN+rVV10", "program": "our DFT code"}, "notes": ["A learned potential took the relaxation's first steps, and DFT finished it. No distortion of lower symmetry was looked for, except any that an order of spins or orbitals brings, so the crystal may be unstable against one.", "The values with spin–orbit coupling rest on a further run, with no atom moved. All the others leave it out. In our tests on six compounds, our DFT code and VASP differed by 0.01 eV per atom on average in the coupling's effect on the formation energy.", "The hull is built from a list of measured and predicted phases of these elements, in the same method. Most of those were relaxed by a learned potential and then loosely by DFT, which in a few left the potential's cell as it was.", "Without spin–orbit coupling, which lowers free atoms of Tl, Pb, Bi and Po, the cohesive energy is too high.", "The formation energy is relative to bcc Rb, bcc Na, hcp Tl and rhombohedral Bi.", "Our list of phases has no other structure of this formula, so none was compared.", "Its two gaps alone don't show whether spin–orbit coupling has inverted the bands.", "Without spin–orbit coupling, the gap in r²SCAN+rVV10 of a compound of Pb, Bi or Po can be far wider than the real one, as it is in PbTe and Bi₂Te₃.", "With spin–orbit coupling a gap in r²SCAN+rVV10 is usually too narrow, unless the bands are inverted, so it needn't be nearer the real one than the gap without."], "caution": "Some of these results are doubtful; see the notes after them.", "structure": {"cell": {"a": 5.275, "c": 18.798}, "sites": [["Rb", "3a", 0, 0, 0], ["Na", "3a", 0, 0, 0.4776], ["Tl", "3a", 0, 0, 0.2143], ["Bi", "3a", 0, 0, 0.795]], "relaxed_in": "r²SCAN+rVV10", "before_relaxation": {"source": "a calculated one from the Alexandria database", "space_group": "R3m", "cell": {"a": 5.382, "c": 19.323}, "sites": [["Rb", "3a", 0, 0, 0], ["Na", "3a", 0, 0, 0.4746], ["Tl", "3a", 0, 0, 0.2121], ["Bi", "3a", 0, 0, 0.7955]]}}, "values": {"formation_energy_eV_per_atom": -0.362, "energy_above_hull_meV_per_atom": 28, "cohesive_energy_eV_per_atom": 2.08, "band_gap_eV": 0.59, "gap_is_direct": false, "least_direct_gap_eV": 0.97, "density_g_per_cm3": 5.74, "volume_Å3_per_atom": 37.75, "magnetic_order": "none", "formation_energy_with_spin_orbit_eV_per_atom": -0.372, "band_gap_with_spin_orbit_eV": 0.05, "least_direct_gap_with_spin_orbit_eV": 0.33, "dimensions_of_bonding": 3, "is_polar": true, "nearest_neighbours_Å": {"Na–Bi": 3.06, "Na–Tl": 3.32, "Rb–Tl": 3.78}, "neighbours": {"Rb": "4 Tl (3 at 3.78 and 1 at 4.03 Å), 4 Bi (1 at 3.85 and 3 at 3.88 Å) and 3 Na at 4.08 Å", "Na": "3 Bi at 3.06 Å, 3 Tl at 3.32 Å and 3 Rb at 4.08 Å", "Tl": "3 Na at 3.32 Å, 3 Bi at 3.45 Å and 4 Rb (3 at 3.78 and 1 at 4.03 Å)", "Bi": "3 Na at 3.06 Å, 3 Tl at 3.45 Å and 4 Rb (1 at 3.85 and 3 at 3.88 Å)"}, "lowest_mixture_of_other_formulas": [{"formula": "RbNa2Bi", "space_group": "Fm-3m", "share_of_atoms": 0.5, "formation_energy_eV_per_atom": -0.506, "structure_is_from": "the Materials Project"}, {"formula": "RbTl2Bi", "space_group": "P2_1/m", "share_of_atoms": 0.5, "formation_energy_eV_per_atom": -0.274, "structure_is_by_analogy": true}], "energy_above_that_mixture_meV_per_atom": 28}, "notes_on_the_results": {"notes": ["With a gap as narrow as this crystal's, r²SCAN+rVV10 can put the wrong valley lowest, as it does in Ge.", "No moments survive from a start with parallel spins.", "The band gap is indirect, from a point near k = (0.08, 0.08, 1.4) to a point near k = (0.32, 0, 0.46). The least direct gap lies at a point near k = (0.22, 0, 0.77). Here k is in the reciprocal axes of the conventional cell."], "on_the_method": {"known_error": "On compounds with a large volume per atom in our tests, it missed measured formation enthalpies by 0.06 eV per atom and volumes by 1.7% on average. Its competing phases and elements may have used any of our builds. Put on one zero, their energies agreed within 0.13 meV per atom in nine of ten, but about one magnetic run in fifty ended in another state."}}, "run_times": {"relaxation_and_ground_state": ["The learned potential PET-MAD, first guess at the structure, which DFT may not use (4 atoms): 11 s on 4 vCPUs (Intel Xeon).", "Our DFT code, r²SCAN+rVV10 single point, 2 runs (4 atoms, 108 k-points): 4 s and 8 s (spin-polarised) on 4 vCPUs (Intel Xeon).", "Our DFT code, r²SCAN+rVV10 relaxation, 2 runs (4 atoms): 13 s (245 k-points, 2 steps) and 19 s (196 k-points, 8 steps) on 4 vCPUs (Intel Xeon).", "Our DFT code, r²SCAN+rVV10 single point with band energies, 3 runs (4 atoms, 196 k-points): from 13 s (bands at 37 k-points) to 21 s (bands at 15 k-points) on 4 vCPUs (Intel Xeon), summing to 52 s.", "Our DFT code, r²SCAN+rVV10+SOC single point with band energies (4 atoms, 108 k-points, bands at 12 k-points): 8 s on 4 vCPUs (Intel Xeon).", "Our DFT code, r²SCAN+rVV10+SOC single point with band energies (4 atoms, 108 k-points, with a search for the band edges over many further k-points): 7 s on 16 vCPUs (Intel Xeon).", "Together these used 9.5 vCPU-minutes."]}}